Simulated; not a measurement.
{"formula": "Sc3PtZn2", "space_group": "P-3m1", "property": "electron–phonon coupling and superconductivity", "method": {"name": "Harmonic phonons and their coupling to the electrons by linear response in r²SCAN, without spin–orbit coupling, and then the isotropic Eliashberg equations, with an assumed μ* of 0.13, the conventional value (arXiv:cond-mat/9604124), which we take at the phonons' root mean square energy", "program": "dft", "known_error": "In our tests on 39 superconductors it gave 0.3 to 5.5 times the measured transition temperature, and typically 1.3 times, on 20 its λ was typically 1.5 times the value inferred from experiment, and a few metals that hardly superconduct, or don't, got transitions of up to 12 K."}, "notes": ["The mesh of phonons stands for a supercell 11 Å wide. The electrons' smearing of 0.4 eV, with which the phonons were calculated, can hide a weak charge-density wave. For the sums over the Fermi surface, the phonons and their coupling were interpolated onto a much denser mesh.", "Spin–orbit coupling is left out, which may matter with Pt.", "Our own script gets the gap at 0 K, which is Δ and not 2Δ, from the isotropic transition by Mitrović's fit, the coherence length from that gap, and the penetration depth from λ and the plasma energy, as means over directions for a crystal without defects."], "caution": "Some of these results are doubtful; see the notes after them.", "structure": {"cell": {"a": 4.673, "c": 5.73}, "sites": [["Sc", "1a", 0, 0, 0], ["Sc", "2d", "1/3", "2/3", 0.3411], ["Pt", "1b", 0, 0, 0.5], ["Zn", "2d", "1/3", "2/3", 0.8479]], "relaxed_in": "r²SCAN", "starting_structure": "a calculated one from the Alexandria database"}, "values": {"electron_phonon_coupling_lambda": 0.53, "lambda_by_the_element_that_moves": {"Sc": 0.16, "Pt": 0.22, "Zn": 0.15}, "three_lowest_branches_share_of_lambda_percent": 51, "most_strongly_coupled_share_of_the_zone_that_gives_half_of_lambda_percent": 40, "superconducting_temperature_K": 0.97, "superconducting_temperature_at_other_mu_star_K": {"0.10": 1.6, "0.16": 0.55}, "superconducting_temperature_anisotropic_K": 1.2, "superconducting_temperature_by_mcmillans_formula_K": 1.2, "superconducting_temperature_by_allen_and_dynes_formula_K": 1.2, "superconducting_gap_meV": 0.15, "gap_spread_percent": 45, "london_penetration_depth_nm": 60, "coherence_length_nm": 390, "sommerfeld_coefficient_with_phonon_enhancement_mJ_per_K2_per_mol_of_formula_units": 14, "states_of_both_spins_at_fermi_level_per_eV_per_atom": 0.64, "plasma_energy_eV": 4.1, "root_mean_square_fermi_speed_1e6_m_per_s": 0.43, "coupling_weighted_logarithmic_mean_phonon_energy_meV": 10, "coupling_weighted_root_mean_square_phonon_energy_meV": 16, "lambda_times_mean_square_phonon_energy_meV2": 130, "phonon_energy_below_which_half_of_lambda_lies_meV": 8.3, "highest_phonon_energy_meV": 34}, "ground_state": {"method": "r²SCAN", "program": "dft", "energy_above_hull_meV_per_atom": 0, "magnetic_order": "none"}, "notes_on_the_results": {"notes": ["The anisotropic transition temperature is from equations that let the gap vary over the Fermi surface, and follow the density of states away from the Fermi level. At a quarter of that temperature, the middle 90% of the states at the Fermi level have gaps of 0.14 to 0.22 meV, a spread of 45% of their mean.", "With an eighth of the points on the mesh for the Fermi surface, λ comes out within 1%, and the transition within 0.1 K. The full mesh's density of states is within 3% of the converged one. The phonons' own mesh wasn't refined. At q = (0.5, 0, 0) and q = (0.5, 0, 0.5) in the reciprocal axes of the cell that is given, where a distortion would double the primitive cell, the phonons are merely interpolated, so an instability there could be missed."]}, "run_times": {"this_property": ["r²SCAN single point, 2 runs (6 atoms): 5 s (100 k-points) and 12 s (972 k-points) on 4 vCPUs (Intel Xeon).", "r²SCAN relaxation (6 atoms, 448 k-points, 2 steps): 11 s on 4 vCPUs (Intel Xeon 6975P-C).", "r²SCAN DFPT electron–phonon coupling with its ground state, Boltzmann resistivity and Eliashberg equations (6 atoms, 486 k-points, 18-point q-mesh, 9,216-point fine k- and q-mesh): 8.2 min on 60 vCPUs (Intel Xeon).", "Together these used 8.3 vCPU-hours."]}}